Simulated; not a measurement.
{"formula": "MgCuAl3", "space_group": "Pnma", "property": "orbital make-up of the electronic states", "method": {"name": "r²SCAN, with Löwdin's projections of the states", "program": "our DFT code", "known_error": "In our tests on 61 crystals, our DFT code and VASP agreed within 0.05 eV on a centre and 1 point on a share nine times in ten, but another choice of orbitals often changes a share by 10 to 60% of itself, and typically moves a centre by 0.1 eV, or by 0.3 for an early metal's d and 0.7 for a metal's p."}, "notes": ["Our DFT code projects the states on free atoms' orbitals, made orthogonal by Löwdin's method, and our own script averages over energy, so counts and shares are approximate.", "A shell's centre is the mean energy of the middle 80% of its filled states, over all its element's atoms, and its marks are the means around their 10% and 90% points. Its count includes its share of the bonds, so a formally empty shell has one too.", "Energies are from the Fermi level, and states are counted down to −12 eV, or −17 for Al 3p. A shell may have gaps between its marks, so its centre is a mean and needn't be a level. Weight in a distant band can pull a mark far out, and the centre too.", "Densities of states are of both spins, and are converged to about 5%, except beside narrow peaks and in dips. Those at the Fermi level are averaged over about 0.1 eV, so beside a steep edge they take in its tail.", "The rest of the states lies in shells that aren't named, such as most elements' outer s, or in no orbital, as between the atoms. Most metals' empty p shells aren't projected on, so their neighbours' counts and shares take in part of that weight."], "structure": {"cell": {"a": 7.998, "b": 3.879, "c": 10.824}, "sites": [["Mg", "4c", 0.1648, 0.25, 0.0137], ["Cu", "4c", 0.1429, 0.25, 0.63], ["Al", "4c", 0.0483, 0.25, 0.4137], ["Al", "4c", 0.3317, 0.25, 0.2832], ["Al", "4c", 0.4219, 0.25, 0.7151]], "relaxed_in": "r²SCAN", "starting_structure": "a calculated one from the Alexandria database"}, "values": {"filled_shells": {"Cu 3d": {"electrons_per_atom": 9.7, "centre_eV": -4.39, "lower_mark_eV": -5.1, "upper_mark_eV": -3.3}, "Al 3p": {"electrons_per_atom": 2.5, "centre_eV": -3.76, "lower_mark_eV": -7.9, "upper_mark_eV": -0.8}}, "states_at_the_fermi_level_per_eV_per_atom": 0.26, "mean_states_per_eV_per_atom_in_ranges_from_the_fermi_level": {"−1.5 to 0 eV": 0.33, "−0.3 to 0 eV": 0.3, "0 to 0.3 eV": 0.24, "0 to 1.5 eV": 0.32}, "shares_at_the_fermi_level_percent": {"Al 3p": 58, "Cu 3d": 4, "the rest": 38}, "states_at_the_fermi_level_per_eV_per_atom_of_its_element": {"Cu 3d": 0.058, "Al 3p": 0.25}}, "ground_state": {"method": "r²SCAN", "program": "our DFT code", "energy_above_hull_meV_per_atom": 41, "magnetic_order": "none"}, "notes_on_the_results": {"notes": ["Within 1.5 eV of the Fermi level the density of states, per eV and atom and averaged over about 0.1 eV, is highest (0.41) at the lower end of that range. Within 1.5 eV of the Fermi level it is lowest (0.23) at +0.25 eV."]}, "run_times": {"this_property": ["Our DFT code, r²SCAN single point with density of states (20 atoms, 180 k-points, 918-point k-mesh for the density of states): 41 s on 16 vCPUs (AMD EPYC)."]}}